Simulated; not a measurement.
{"formula": "MoNi12Ga3", "space_group": "P4/mmm", "property": "Bader charges", "method": {"name": "r²SCAN, with Bader's analysis of the density", "program": "our DFT code", "known_error": "In our tests on over 100 crystals, our DFT code's and VASP's mean charges of an element differed by 0.01 e in the median, and by about 0.3 e at most, in perchlorates, where our DFT code's match a calculation with all the electrons."}, "notes": ["Sites are numbered by element in the order of the structure's list, and are given only where an element's atoms differ by 0.05 e or more.", "A Bader charge is not an oxidation state: in a salt it's usually smaller, and in an alloy it also counts how the atoms share the space.", "Our own script averages the atoms' charges, and gives any maximum of the density on a bond between two like atoms of a non-metal or metalloid to those atoms.", "Electrons between the atoms, as in an electride, count as an atom's unless the density has a maximum there."], "caution": "The crystal's structure or ground state is in some doubt; see the notes after the results.", "values": {"mean_charges_e": {"Mo": 0.8, "Ni": -0.18, "Ga": 0.44}, "charges_of_unlike_sites_e": {"Ni1": -0.25, "Ni2": -0.14, "Ni3": -0.16, "Ni4": -0.19, "Ni5": -0.16}, "mean_basin_volumes_Å3": {"Mo": 12.6, "Ni": 11.1, "Ga": 11.1}}, "structure": {"cell": {"a": 3.557, "c": 14.146}, "sites": [["Mo", "1a", 0, 0, 0], ["Ni", "1c", 0.5, 0.5, 0], ["Ni", "1d", 0.5, 0.5, 0.5], ["Ni", "2h", 0.5, 0.5, 0.2504], ["Ni", "4i", 0, 0.5, 0.1251], ["Ni", "4i", 0, 0.5, 0.3764], ["Ga", "1b", 0, 0, 0.5], ["Ga", "2g", 0, 0, 0.2551]], "relaxed_in": "r²SCAN", "starting_structure": "a calculated one from the Alexandria database"}, "ground_state": {"method": "r²SCAN", "program": "our DFT code", "energy_above_hull_meV_per_atom": 0, "magnetic_order": "ferromagnetic", "kind_of_order_is_decided_in_this_method": false}, "notes_on_the_results": {"notes": ["The remaining notes are on the crystal's structure and ground state.", "The magnetic order is undecided, since the lowest states are too close to rank with confidence. DFT often gives a metal weak moments that the real one lacks, so this one's may not be real."]}, "run_times": {"this_property": ["Our DFT code, r²SCAN single point with Bader charges (16 atoms, 1,352 k-points, spin-polarised): 72 s on 16 vCPUs (AMD EPYC)."]}}